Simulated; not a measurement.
{"formula": "Bi2Se2S", "space_group": "R3m", "property": "point defect", "of": {"defect": "S on Bi's site", "site": ["Bi", "3a", 0, 0, 0.1981]}, "method": {"name": "DD-RSH-CAM supercell at one k-point, with the atoms held where r²SCAN+rVV10 left them after a search in PBEsol, and corrected for its size", "program": "VASP 6.6.1, with our DFT code for the band gap and the permittivities, our DFT code for the step to the valence-band top, and pydefect 0.10.1 for the correction", "known_error": "This sort of defect wasn't checked systematically, but donors' levels deeper than 0.1 eV were 0.4 eV from measured ones on average, and anion vacancies' 0.2 eV. Any check of this hybrid's levels against measurement, here or in the notes, used r²SCAN's step from the supercell's highest filled level to the valence-band top. None was repeated with the hybrid's own step, which is used here. That step is calculated in our DFT code, and is taken to be the same in VASP."}, "notes": ["Charges from +1 to −1 were calculated, in a supercell of 50 atoms whose images lie 10.9 Å apart. There, at one mean-value k-point, away from Γ, VASP relaxed twelve defect structures with PBEsol, and then, with r²SCAN+rVV10, the best at each charge that the defect held. A relaxation stops, often at its first step in the second functional, once it is predicted to gain under 4 meV more in the first or 8 meV in the second, and that gain is counted. One that runs out of steps may have up to 50 meV left. The size correction (after Kumagai and Oba) uses a static permittivity of 13 to 83 by axis. Of two sites it is on the one that is lowest at a charge of +1, by 0.15 eV in PBEsol. Its other charges were started only there, and on another site its levels may differ.", "Only the nearest neighbours are listed, so longer bonds may be left out.", "The remaining notes are on the crystal's structure and ground state.", "The ground state's two gaps alone don't show whether spin–orbit coupling has inverted the bands.", "Without spin–orbit coupling, the gap in r²SCAN+rVV10 of a compound of Pb, Bi or Po can be far wider than the real one, as it is in PbTe and Bi₂Te₃.", "With spin–orbit coupling a gap in r²SCAN+rVV10 is usually too narrow, unless the bands are inverted, so it needn't be nearer the real one than the gap without."], "structure": {"cell": {"a": 4.104, "c": 28.899}, "sites": [["Bi", "3a", 0, 0, 0], ["Bi", "3a", 0, 0, 0.1981], ["Se", "3a", 0, 0, 0.3876], ["Se", "3a", 0, 0, 0.5985], ["S", "3a", 0, 0, 0.8168]], "relaxed_in": "r²SCAN+rVV10", "starting_structure": "a calculated one from the Open Quantum Materials Database"}, "values": {"host_band_gap_eV": 1.03, "stable_charges": [1, -1], "transition_levels": [{"charges": "+1/-1", "above_valence_band_eV": 0.57, "below_conduction_band_eV": 0.46}]}, "ground_state": {"method": "r²SCAN+rVV10", "program": "our DFT code", "energy_above_hull_meV_per_atom": 23, "magnetic_order": "none"}, "notes_on_the_results": {"notes": ["VASP then ran DD-RSH-CAM on three of the defect's structures and on the perfect cell, with the atoms held. Those are the states that were stable in r²SCAN or might become so, and the hybrid hasn't tested any other charge. The valence-band top is the perfect cell's highest level, moved by DD-RSH-CAM's own step from its k-point to the true top, and the gap of 1.0 eV is DD-RSH-CAM's by our DFT code. These values leave out spin–orbit coupling, which narrows the ground state's gap by 0.65 eV. The step from the perfect cell's highest filled level to the valence-band top is 0.25 eV, by two DD-RSH-CAM runs in our DFT code on r²SCAN+rVV10's structures: the perfect supercell at its one k-point, and the crystal's own cell on a k-mesh. Having only one k-point shifts that level, usually downwards through the exact exchange, and counting the step from it cancels that error. DD-RSH-CAM's share of exact exchange falls from 100% at short range to 7% at long range, which is the inverse of the crystal's electronic permittivity, and is half way between at 0.4 Å.", "As the Fermi level rises through the gap, the defect's charge goes from +1 to −1. (+1/−1) lies 0.57 eV above the valence-band top and 0.46 eV below the conduction-band bottom. It takes more than one electron at once (negative U), and there the charge 0 lies 0.13 eV higher.", "Counting from the valence-band top, the study from r²SCAN+rVV10's energies, in HSE06's gap of 1.1 eV, has (+1/−1) at 0.52 eV. That puts (+1/−1) 0.59 eV below HSE06's conduction-band bottom.", "At a charge of +1, it has 3 S at 2.09 Å, where Bi had 3 S at 2.75 Å and 3 Se at 3.06 Å (of which 3 Se are now 3.39 Å away), and lies 0.4 Å off the site. At a charge of −1, it has 2 S at 2.06 Å, where Bi had 3 S at 2.75 Å and 3 Se at 3.06 Å (of which 3 Se are now 3.29 to 3.60 Å away and 1 S is now 3.33 Å away), and lies 0.7 Å off the site.", "The remaining notes are on the crystal's structure and ground state.", "The crystal lies 23 meV per atom above another structure of this formula, one built by analogy with a form of Bi₂Te₂S, in space group R-3m."]}, "run_times": {"this_property": ["Our DFT code, r²SCAN DFPT permittivity and Born charges with their ground state (5 atoms, 200 k-points, 675-point k-mesh for the density and further k-points of its own for the field's response): 57 s on 16 vCPUs (AMD EPYC).", "Our DFT code, RPA@r²SCAN dielectric matrix at one q-point with its ground state (5 atoms, 4 k-points, 1,261 empty bands, 150 eV screening cutoff): 10 s on 16 vCPUs (AMD EPYC).", "Our DFT code, DD-RSH-CAM single point (5 atoms, 121 k-points): 48 s on 16 vCPUs (AMD EPYC).", "Our DFT code, DD-RSH-CAM's screened stand-in single point with band energies (5 atoms, 121 k-points, bands at 5 k-points): 93 s on 16 vCPUs (AMD EPYC).", "Our DFT code, r²SCAN single point, 2 runs (5 atoms): 7 s (100 k-points) and 9 s (338 k-points) on 4 vCPUs (AMD EPYC).", "Our DFT code, r²SCAN single point with band energies, 2 runs (5 atoms, 200 k-points): 10 s (bands at 7 k-points) and 19 s (bands at 104 k-points) on 4 vCPUs (AMD EPYC).", "Our DFT code, HSE06 single point with band energies (5 atoms, 121 k-points, bands at 5 k-points): 90 s on 16 vCPUs (AMD EPYC).", "Our DFT code, r²SCAN single point with band energies (5 atoms, 144 k-points, bands at 4 k-points): 7 s on 4 vCPUs (AMD EPYC).", "Our DFT code, r²SCAN DFPT Γ-point phonons, permittivity and Born charges with their ground state (5 atoms, 200 k-points, 675-point k-mesh for the density and further k-points of its own for the field's response): 69 s on 16 vCPUs (AMD EPYC).", "pydefect, finite-size charge corrections, 13 runs: 2 to 3 s each on 4 vCPUs, summing to 33 s.", "Our DFT code, DD-RSH-CAM single point of the perfect supercell for the step to the valence-band top (50 atoms, 1 k-point): 33 s on 16 vCPUs (Intel Xeon).", "Our DFT code, DD-RSH-CAM single point with band edges for the step to the valence-band top (5 atoms, 147 k-points): 38 s on 16 vCPUs (Intel Xeon).", "Its runs, timed or not, include those on the perfect crystal, and the semilocal search for the defect's structures."]}}